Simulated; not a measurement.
{"formula": "Y2OCl2", "space_group": "C2/m", "property": "magnetic ground state among collinear orders", "method": {"name": "r²SCAN+rVV10", "program": "dft", "known_error": "On insulators without a U in our tests, it told rightly whether a magnet has a net moment or is an antiferromagnet in 124 of 135, missed measured ordered moments by 0.4 μB on average, and gave an order to 9 of 22 that really have none. Its competing phases and elements may have used any of our builds. Put on one zero, their energies agreed within 0.13 meV per atom in nine of ten, but about one magnetic run in fifty ended in another state."}, "notes": ["The moments are spins alone, and a site's is that within a sphere whose radius is about 0.4 of its atom's shortest bond.", "A label such as Y1 counts that element's sites, in the structure's order."], "caution": "Some of these results are doubtful; see the notes after them.", "values": {"magnetic_order": "ferrimagnetic", "kind_of_order_is_decided_in_this_method": true, "net_moment_μB_per_formula_unit": 0.0, "site_moments_μB": {"Y1": 0.01, "Y2": -0.02, "O": 0.03, "Cl1": -0.01}, "list_of_orders": [{"order": "the ground state's order (spins opposed in none of the Y2–Y2 pairs at 3.50 Å and all of the Y1–Y2 pairs at 3.58 Å)", "energy_meV_per_magnetic_atom": -41}, {"order": "spins opposed in half of the Y2–Y2 pairs at 3.50 Å and none at 6.78 Å", "energy_meV_per_magnetic_atom": -14.2}, {"order": "spins opposed in half of the Y2–Y2 pairs at 3.50 Å and all at 6.78 Å", "energy_meV_per_magnetic_atom": -14.1}, {"order": "parallel spins", "energy_meV_per_magnetic_atom": 0}, {"order": "spins opposed in all of the Y2–Y2 pairs at 3.50 Å", "energy_meV_per_magnetic_atom": 12.3}]}, "structure": {"cell": {"a": 18.514, "b": 3.809, "c": 6.633, "beta": 96.61}, "sites": [["Y", "4i", 0.1715, 0, 0.3806], ["Y", "4i", 0.3249, 0, 0.099], ["O", "4i", 0.2038, 0, 0.0698], ["Cl", "4i", 0.0836, 0, 0.6878], ["Cl", "4i", 0.422, 0, 0.8033]], "relaxed_in": "r²SCAN+rVV10", "starting_structure": "a calculated one from the Alexandria database"}, "ground_state": {"method": "r²SCAN+rVV10", "program": "dft", "energy_above_hull_meV_per_atom": 35}, "notes_on_the_results": {"notes": ["By their coarse meshes of k-points, the list's energies can be several meV off.", "Spins are parallel out to 3.49 Å, and opposed in all of the Y1–Y2 pairs at 3.57 Å and in none of the Y1–Y1 pairs at 3.68 Å. Each spin is spread over several atoms or lies between them. The spin density's absolute value adds up to 0.88 μB per formula unit, and the moments within atomic spheres, without their signs, to 0.08. The state that counts as parallel spins has a net moment of 1.01 μB per formula unit.", "This is the lowest state found from 19 collinear starts. The list's distances and energies, per Y, are from rougher runs with fewer k-points, on the structure relaxed from parallel spins. With the two compared states relaxed and with the full k-points, this state lies 42 meV per Y below parallel spins. Most of the moment lies outside the spheres of the atoms that count as magnetic, so these energies aren't couplings between those atoms' spins. The list leaves out the starts that lost their opposed spins, or that were compared only on other k-points, and some higher states. In the list, the state at 0 is a metal."]}}